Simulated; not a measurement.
{"formula": "Sc2HfRh", "space_group": "Cmcm", "property": "optical response and colour of a metal", "method": {"name": "r²SCAN", "program": "dft", "known_error": "In our tests on 21 metals, its reflectance near 633 nm missed the measured one by 4 percentage points in the median, but by 19 to 28 in copper, TiN and AuAl₂, and in an earlier test by 38 in VN."}, "notes": ["The spectrum is that of independent particles, without local fields or spin–orbit coupling. The free electrons' damping isn't calculated, but taken as 0.1 eV. The transitions between bands are smeared by 0.1 eV, and their lifetimes, which would smooth peaks and dips, are left out.", "A reflectance is a flat surface's at normal incidence, and the colour is that of its mirror reflection in daylight. They and ε are means over polarisations. The film is free-standing and has that mean ε, and the sunlight is AM1.5G. The sphere is far smaller than the wavelength, and a value for a range is a mean over photon energy.", "The lowest plasmon is taken as the first energy at which ε₁ rises through zero with an ε₂ under 2, or under 5 if that zero is sharp. The strongest peak of energy loss can lie far higher. Over 8 eV ε₁ often grazes zero, so the plasmon can be many eV wide, and another zero could have counted. Its energy hasn't been tested against measurement."], "values": {"unscreened_plasma_energy_of_free_electrons_eV": 2.86, "least_unscreened_plasma_energy_over_polarisations_eV": 1.81, "polarisation_of_plasmon_and_onset": "along a", "lowest_plasmon_eV": 13.63, "interband_onset_eV": null, "reflectance_percent": {"450 nm": 47, "550 nm": 52, "633 nm": 54, "650 nm": 54}, "permittivity_at_633_nm": {"ε1": -0.44, "ε2": 19}, "interband_ε2": {"0.5 eV": 62, "0.75 eV": 47, "1 eV": 36, "1.25 eV": 27, "1.5 eV": 24, "2 eV": 19, "3 eV": 11, "5 eV": 8.1}, "plasmonic_quality_−ε1/ε2_at_633_nm": 0.02, "colour_CIELAB": {"L*": 77, "a*": -1, "b*": 5, "C*": 5}, "sunlight_absorbed_by_an_opaque_piece_percent": 44, "daylight_through_a_10_nm_film_percent": 26, "width_of_hyperbolic_range_eV": 0.0, "absorption_of_a_small_sphere_in_water_um2_per_um3": {"400 to 700 nm": 17, "700 to 1350 nm": 5.6}, "mean_interband_ε2_from_800_to_2500_nm": 38}, "structure": {"cell": {"a": 3.353, "b": 11.159, "c": 8.887}, "sites": [["Sc", "8f", 0, 0.1325, 0.0646], ["Hf", "4c", 0, 0.4346, 0.25], ["Rh", "4c", 0, 0.7509, 0.25]], "relaxed_in": "r²SCAN", "starting_structure": "a calculated one from the Alexandria database"}, "ground_state": {"method": "r²SCAN", "program": "dft", "energy_above_hull_meV_per_atom": 73, "magnetic_order": "none"}, "notes_on_the_results": {"notes": ["The free electrons' plasma energy is 2.86 eV (3.9 along a, 1.8 along b and 2.5 along c). The plasmon is given for light polarised along a, where the crystal conducts best. That polarisation's ε₁ first rises through zero at 3.69 eV, but with an ε₂ of 9.9 that is too damped to count as a plasmon. The lowest zero that is sharp, or has little loss, is the plasmon at 13.63 eV.", "For light polarised along a, the ε₂ of the transitions between bands is already over 1 at 0.3 eV, the lowest energy that is looked at, so no onset is given. A clear window, in which it stays under 1 just above the plasmon, is looked for only where the plasmon lies under 5 eV.", "At 633 nm, by axis, ε is −5.8 + 21i along a, 0.68 + 20i along b and 3.8 + 17i along c. Depending on the polarisation, it reflects 60% along a, 53% along b and 48% along c, a contrast of 12 points.", "The absorption of a small sphere of it in water has no strong, clear peak between 0.5 and 5 eV, but rises to 67 μm² per μm³ by 5 eV. The sphere's plasmon needs ε₁ near −3.5 and a small ε₂.", "From 0.3 eV, the lowest energy that is looked at, to 2.49 eV, ε₁ is negative for one polarisation and positive for another, and that is the widest of several such stretches. But to count as hyperbolic it has to be larger in size than ε₂ in both, and no such range is 0.05 eV wide. Within that stretch it comes nearest at 0.36 eV, where ε is −86 + 111i along a, 38 + 72i along b and 6.7 + 47i along c."]}, "run_times": {"this_property": ["r²SCAN single point with independent-particle optics (8 atoms, 432 k-points, 216-point k-mesh for the optics, 156 bands, k·p interpolation between the k-points): 1.9 min on 4 vCPUs (AMD EPYC)."]}}